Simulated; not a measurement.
{"step": "SiH* → H* + Si*", "face": "HfSi(210)", "about": "Part of a network of reactions for the thermal atomic layer deposition of HfSi on itself. The slab was cut from the crystal at rev-vdW-DF2's lattice (a = 6.878, b = 3.778, c = 5.234 Å), and is 6.0 Å thick, with its lowest 42% of atoms held and Si outermost. In rev-vdW-DF2 it had the lowest surface energy of 39 endings of 9 low-index faces that aren't polar, each in its smallest cell, at chemical potentials midway between those of the film's equilibria with its two neighbouring solids. In rev-vdW-DF2's tests of this slab with Cl, CO and an adatom, a finer k-mesh than the energies' moved an energy of adsorption by up to 0.004 eV (0.2%), a wider cell (where the site was the same) by 0.009 eV (0.5%), and more held layers by 0.07 eV (4.1%), where the percentages are of those energies' mean size.", "method": "Plane-wave PAW DFT in our DFT code. rev-vdW-DF2 made the structures and vibrations, from starts that learned potentials proposed, and r²SCAN+rVV10, optB88-vdW and RPBE are single points on those structures. optB88-vdW is close kin to rev-vdW-DF2, so their agreement shows little, and RPBE has no dispersion, so it binds large fragments too weakly. A star marks what is adsorbed. Each fragment is alone in its cell on a clean face, where a film that grows is crowded and rough. Energies are electronic, with no zero-point energy unless they say so. The slab is Hf24Si24, with its lowest 20 atoms held, in a cell of 1.07 nm² by 20 Å, with a dipole correction. Its k-mesh is 2×2 shifted for structures and 3×3 for energies, which are extrapolated from a Gaussian smearing of 0.2 eV. Each energy had a search for lower electronic states. rev-vdW-DF2's also tested for a magnet, and the other methods have spin only where it found one. Wavenumbers are with the slab held still, so by the reduced mass the stretch of a bond to one of its atoms is too low, by up to about half where that atom is much the lighter. Reactants and products are each at their lowest found, and apart, from runs that aren't among those timed here. Atoms count as bonded within 1.22 times the sum of their covalent radii plus 0.1 Å, and hollows of different stacking aren't told apart.", "search": "The learned potential PET-MAD began 18 scans and 40 guesses with the bonds half made, and refined the lowest, which it also tried at 24 other places. Another learned potential climbed from 32 copies of the lowest tops. DFT tried 2 of the lowest paths, and a lower one may exist. Moves between sites and conformers are taken to be faster than the step. One calculator jumped between all these structures, which is the likely cause of any warning on its trajectory's energy.", "known_errors": ["Against 15 barriers of small molecules on Ru, Rh, Ir and NiAl, derived from measurements (three are those of functionals that match molecular beams, one of them RPBE), the mean absolute error was 0.41 eV (46% of the mean size) in rev-vdW-DF2, 0.50 (55%) in r²SCAN+rVV10, 0.35 (39%) in optB88-vdW and 0.16 (18%) in RPBE. On average rev-vdW-DF2 put the 7 from the gas 0.56 eV (77%) too low, the 5 splittings on the surface 0.29 eV (31%) too low and the 3 recombinations 0.28 eV (22%) too high. In rev-vdW-DF2, 29 differences between them of over 0.2 eV (0.87 on average) were 58% off, and 86% had the right sign. So rev-vdW-DF2 missed our pass mark (0.2 eV and 25%, with differences under 50% off and 85% right in sign). RPBE met it. Trends between faces are barely tested. No measured case had a halogen, a precursor or a large ligand, or was on Mo or a silicide.", "A random 162 steps were searched again on PET-MAD alone, about three times as hard and from another seed. In rev-vdW-DF2 its top was over 0.1 eV lower (about 14% of a typical barrier) in 24, and that much higher in 11. Only 10 of the lower ones were converged saddles that lead to the products, and those were at most 0.5 eV lower.", "As a test of the program alone, VASP made r²SCAN+rVV10 single points on the same structures for 1099 steps of smaller fragments without spin. Its barriers differed from our DFT code's by a mean 0.004 eV (0.6% of their mean size), and by at most 0.03."], "outcome": "The top is a saddle that was converged on DFT's forces, with a negative curvature along its mode. DFT relaxations from its two sides gave the structures before and after it. Those could stop at 0.05 eV/Å, so either may be a shelf and no true minimum.", "top_above_the_reactants_eV": {"rev-vdW-DF2": 0.29, "r²SCAN+rVV10": 0.29, "optB88-vdW": 0.39, "RPBE": 0.35, "range": "0.10 eV, 30% of their mean size (0.10 eV without RPBE)"}, "reaction_energy_eV": {"rev-vdW-DF2": -0.11, "r²SCAN+rVV10": -0.16, "optB88-vdW": -0.02, "RPBE": -0.07, "range": "0.14 eV, of values near zero (0.14 eV without RPBE)", "signs": "too near zero to tell"}, "rates": {"about": "By transition-state theory, at kT/h over the highest in free energy of the top and the two sides, with no tunnelling, diffusion or count of equivalent paths. Where two fragments meet, a constant is per site, and is to be multiplied by both coverages. The adsorbate's atoms vibrate harmonically on a rigid slab, with imaginary modes and those under 50 cm⁻¹ raised to that, which understates the entropy of what is loosely bound.", "°C": [200, 300, 400], "forward": {"rev-vdW-DF2_zero_point_change_to_the_top_eV": -0.08, "rev-vdW-DF2_prefactor_over_the_top_at_300_°C_per_s": "9.8e+12", "log10_rate_constant_per_s": {"rev-vdW-DF2": [10.8, 11.2, 11.5], "r²SCAN+rVV10": [10.7, 11.1, 11.5], "optB88-vdW": [9.7, 10.3, 10.8], "RPBE": [10.1, 10.7, 11.1], "range": [1.1, 0.9, 0.7], "range_without_RPBE": [1.1, 0.9, 0.7]}}, "backward": {"rev-vdW-DF2_zero_point_change_to_the_top_eV": -0.06, "rev-vdW-DF2_prefactor_over_the_top_at_300_°C_per_s": "7.4e+12", "log10_rate_constant_per_s": {"rev-vdW-DF2": [9.2, 9.9, 10.4], "r²SCAN+rVV10": [8.6, 9.4, 9.9], "optB88-vdW": [9.1, 9.8, 10.3], "RPBE": [9.0, 9.7, 10.2], "range": [0.6, 0.5, 0.5], "range_without_RPBE": [0.6, 0.5, 0.5]}}}, "in_rev-vdW-DF2": {"apart": {"SiH*": "Si to 2 Hf and 1 Si; H to 1 Hf", "H*": "H to 2 Hf", "Si*": "Si to 3 Hf and 2 Si"}, "along_the_path": {"before": {"eV_against_the_top_on_the_structures_mesh": -0.13, "parting_Si1–H2_Å": 1.6, "bonded": "Si to 3 Hf and 1 Si; H to 1 Hf"}, "top": {"eV_against_the_top_on_the_structures_mesh": 0.0, "parting_Si1–H2_Å": 1.92, "bonded": "Si to 3 Hf and 2 Si; H to 2 Hf"}, "after": {"eV_against_the_top_on_the_structures_mesh": -0.08, "parting_Si1–H2_Å": 2.69, "bonded": "Si to 3 Hf and 2 Si; H to 2 Hf"}}, "at_the_top": {"bonds_to_the_slab_Å": {"Si1–Si(s)": [2.37, 2.91], "Si1–Hf(s)": [2.86, 2.89, 2.95], "H2–Hf(s)": [2.04, 2.25]}, "bader_charge_e": -0.7, "bader_charges_e": {"Si1": -0.2, "H2": -0.5}, "work_function_eV": {"clean": 4.4, "with_it": 4.47}, "d_band_centre_of_the_bonded_atoms_when_clean_eV": 1.43, "largest_move_of_a_slab_atom_Å": 0.5, "wavenumbers_cm-1": "303i 136 197 281 632 1124", "structure_Å": "Si1 0.00 0.00 1.09; H2 -1.75 0.68 0.69; Si(s) -0.59 -0.22 -1.20; Hf(s) 1.81 1.07 -0.84; Hf(s) -1.11 2.32 -0.35; Hf(s) 1.22 -2.16 -0.39; Si(s) -1.51 -2.25 0.03; Hf(s) -3.25 -0.07 -0.83"}}, "run_times": ["a search for a fragment's poses with the learned potential PET-MAD (50 atoms): 41 s on 16 vCPUs (AMD EPYC).", "a search for a step's saddles with the learned potential PET-MAD (50 atoms): 210 s on 16 vCPUs (AMD EPYC).", "rev-vdW-DF2 search for a saddle and its ends in our DFT code, with the learned potential PET-MAD choosing the steps, 3 runs (50 atoms): 91 to 431 s each on 16 vCPUs (AMD EPYC, Intel Xeon).", "rev-vdW-DF2 relaxation of a slab in our DFT code (48 atoms): 69 s on 16 vCPUs (Intel Xeon).", "rev-vdW-DF2 single point on a slab in our DFT code, with a search for lower electronic states, 3 runs (48 to 50 atoms): 19 to 804 s each on 16 vCPUs (AMD EPYC, Intel Xeon).", "r²SCAN+rVV10 single point on a slab in our DFT code, with a search for lower electronic states, 2 runs (48 to 50 atoms): 219 to 274 s each on 16 vCPUs (Intel Xeon).", "optB88-vdW single point on a slab in our DFT code, with a search for lower electronic states, 2 runs (48 to 50 atoms): 36 to 61 s each on 16 vCPUs (Intel Xeon).", "RPBE single point on a slab in our DFT code, with a search for lower electronic states, 2 runs (48 to 50 atoms): 28 to 53 s each on 16 vCPUs (AMD EPYC, Intel Xeon).", "searches for saddles and their ends with a learned potential, and not DFT (50 atoms): 12 s on one shared H100.", "rev-vdW-DF2 force constants of an adsorbate by finite differences in our DFT code (50 atoms): 148 s on 16 vCPUs (AMD EPYC)."]}